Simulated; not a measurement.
{"material": "bilayer Ta₃IrSe₈", "family": "van der Waals bilayers", "design": {"layer": "Ta3IrSe8"}, "joint": "bilayer Ta₃IrSe₈", "method": "Two layers in vacuum, at 0 K, with their atoms and lattice relaxed in r²SCAN+rVV10 (PAW, 500 eV, and 700 eV for the lattice). They are also pressed up to 1.2 Å closer and relaxed again, and the lower minimum is kept. Stiffnesses are those between the layers' centres of mass, with each plane of atoms free to move as a whole, and that for shear is the mean of two directions. The parted layers keep the joint's lattice. Where a crystal has two unlike gaps that alternate, only one is calculated. Band gaps are found on a k-mesh, where any spin–orbit shift is r²SCAN's, and any shift to HSE06 is interpolated from a mesh that may be coarser. Energies and forces have no spin–orbit coupling or dipole correction. No other stacking, magnetic order or charge-density wave is sought.", "check_against_measurements": {"summary": "Against the shear modes of few-layer graphene, hBN and 18 stacks of chalcogenides, measured by Raman scattering or pump and probe, the mean shear stiffness was 38% off in a change between two of them, and it met the check's bar only without Bi₂Te₃ (Zhao et al., 2014), which had been set aside beforehand. It was too low in every case, and by 26 to 62% in the tellurides, among them MnBi₂Te₄ (Bartram et al., 2022), the only magnet or ternary, and one crystal's softer direction was threefold off (Froehlicher et al., 2017). Against breathing modes the normal stiffness was too low in 17 of 20 crystals, and most of its error is from Bi₂Te₃ and MnBi₂Te₄, whose measurements others contradict. The gap was 0.15 Å wider on average than 26 bulk crystals' (Crystallography Open Database), or 0.08 Å without the four whose outermost atoms are pnictogens. The work of separation missed its bar, and at 0.19 J/m² off in a change did no better than predicting none.", "properties": {"shear stiffness": {"bar": "met", "least_change_taken_as_resolved": "40%"}, "normal stiffness": {"bar": "missed, with an error in a change of 76% on all 20 crystals, against a bar of 28%, and 104% for predicting no change", "least_change_taken_as_resolved": "80%"}, "gap between the layers": {"bar": "missed, with an error in a change of 0.33 Å, against a bar of 0.15, and 0.64 for predicting no change", "least_change_taken_as_resolved": "0.35 Å"}}, "failed": {"work of separation": "an error in a change of 0.19 J/m², against a bar of 0.10 and 0.19 for predicting no change"}}, "start": "The layers began as they lie in a library's structure of the crystal, which a learned potential had relaxed. The library doesn't list that structure as measured. Their gap began at 2.84 Å. Once relaxed, they were pressed 1.2 Å closer and relaxed again, which led to the same energy, within 0.002 J/m².", "spins": "The calculation has no spin polarisation.", "k_mesh": [9, 9], "values": {"normal_stiffness_GPa_per_nm": 59.0, "breathing_mode_per_cm": 24.7, "breathing_mode_share_of_rigid_motion": 1.0, "shear_stiffness_GPa_per_nm": 19.1, "shear_modes_per_cm": [13.3, 14.7], "gap_between_outermost_nuclei_angstrom": 2.764, "nearest_atoms": "Se–Se", "nearest_distance_angstrom": 3.48, "work_of_separation_J_per_m2": 0.337, "rigid_pull_angstrom_and_J_per_m2": [[-0.3595, 0.0561], [-0.1795, 0.0118], [0.0005, 0.0], [0.1805, 0.0085], [0.3605, 0.0286], [0.5405, 0.0546], [0.7205, 0.0826], [0.9005, 0.1104], [1.0805, 0.1365]], "one_layer_as_it_lies_in_the_joint": {"method": "r²SCAN+rVV10 without spin–orbit coupling", "band_gap_eV": 0}, "bilayer": {"method": "r²SCAN+rVV10 without spin–orbit coupling", "band_gap_eV": 0}}, "structure_before_relaxing": {"lattice_angstrom": [[7.0068, 0.0, 0.0], [-3.508, 6.0956, 0.0], [0.0, 0.0, 25.92]], "symbols": ["Ta", "Ta", "Ta", "Ir", "Se", "Se", "Se", "Se", "Se", "Se", "Se", "Se", "Ta", "Se", "Se", "Ta", "Ta", "Se", "Ir", "Se", "Se", "Se", "Se", "Se"], "positions_angstrom": [[1.767, 3.453, 9.67], [-1.855, 3.429, 9.677], [3.836, 0.069, 9.689], [3.379, 5.992, 9.706], [3.534, 2.232, 11.241], [1.766, 5.184, 11.552], [-0.019, 2.068, 11.046], [3.473, 4.169, 7.895], [-0.009, 4.277, 7.974], [1.707, 1.097, 8.375], [5.394, 1.21, 8.092], [-1.722, 5.34, 11.285], [-0.022, 0.408, 16.197], [-1.665, 5.19, 17.556], [3.649, 4.209, 14.858], [3.67, 0.479, 16.187], [1.534, 3.294, 16.221], [1.76, 5.384, 17.827], [-1.547, 3.021, 16.213], [5.34, 1.201, 14.396], [0.094, 2.204, 18.025], [1.782, 1.339, 14.553], [-0.057, 4.361, 14.607], [3.559, 2.388, 17.807]], "layer": [0, 0, 0, 0, 0, 0, 0, 0, 0, 0, 0, 0, 1, 1, 1, 1, 1, 1, 1, 1, 1, 1, 1, 1]}, "structure": {"lattice_angstrom": [[6.9296, 0.0029, 0.0], [-3.4669, 6.0123, 0.0], [0.0, 0.0, 25.92]], "symbols": ["Ta", "Ta", "Ta", "Ir", "Se", "Se", "Se", "Se", "Se", "Se", "Se", "Se", "Ta", "Se", "Se", "Ta", "Ta", "Se", "Ir", "Se", "Se", "Se", "Se", "Se"], "positions_angstrom": [[1.815, 3.295, 9.779], [-1.83, 3.356, 9.76], [3.694, 0.162, 9.822], [3.317, 5.905, 9.784], [3.526, 2.239, 11.418], [1.701, 5.092, 11.584], [-0.017, 2.017, 11.149], [3.443, 4.106, 7.987], [0.047, 4.255, 8.147], [1.633, 1.058, 8.415], [5.3, 1.195, 8.193], [-1.748, 5.266, 11.382], [-0.011, 0.386, 16.134], [-1.64, 5.12, 17.506], [3.635, 4.164, 14.766], [3.627, 0.449, 16.101], [1.573, 3.263, 16.159], [1.737, 5.34, 17.768], [-1.518, 2.993, 16.14], [5.296, 1.198, 14.348], [0.101, 2.196, 17.932], [1.756, 1.345, 14.493], [-0.039, 4.292, 14.536], [3.544, 2.358, 17.729]], "layer": [0, 0, 0, 0, 0, 0, 0, 0, 0, 0, 0, 0, 1, 1, 1, 1, 1, 1, 1, 1, 1, 1, 1, 1]}, "run_times": ["r²SCAN+rVV10 relaxation of the lattice in the DFT code, 2 runs (24 atoms): 1,749 to 2,072 s each on 16 vCPUs (AMD EPYC).", "r²SCAN+rVV10 relaxation, 3 runs (12 to 24 atoms): 90 to 245 s each on 16 vCPUs (AMD EPYC).", "r²SCAN+rVV10 single points, 9 runs (24 atoms): 426 to 1,252 s each on 16 vCPUs (AMD EPYC, Intel Xeon).", "r²SCAN+rVV10 band edges, 2 runs (12 to 24 atoms): 48 to 124 s each on 16 vCPUs (AMD EPYC)."]}